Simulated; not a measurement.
{"formula": "Ta2AlC", "space_group": "P6_3/mmc", "property": "core-level shift in X-ray photoemission", "of": {"line": "Al 2p", "reference": "aluminium, in space group 225"}, "method": {"name": "r²SCAN without spin–orbit coupling, with a core electron lifted to the Fermi level on one atom in a supercell of 72 atoms, and the valence electrons relaxed (ΔSCF). Our own script subtracts the reference crystal's result", "program": "VASP 6.6.1", "known_error": "In our tests on 43 lines of metals it missed the measured shifts by 0.3 eV on average, and Pd's and Pt's in intermetallics were about 0.6 too high."}, "notes": ["A positive shift is a higher binding energy than the reference's. The initial-state part is from the level's depth in the ground state, and the screening part is positive where the hole is screened less well than in the reference. Satellites, vibrations and surfaces are left out.", "The level's depth is from the crystal's own cell, and the screening part from two runs of the supercell with the same settings, with the hole and without. There the hole's atom is a species of its own, and the others may have softer PAW files.", "The reference was calculated at its measured structure."], "values": {"binding_energy_from_the_fermi_level_eV": 72.39, "binding_energy_shift_eV": -0.31, "initial_state_part_eV": -0.61, "screening_part_eV": 0.3, "counted_from": "the Fermi level", "reference_counted_from": "the Fermi level"}, "structure": {"cell": {"a": 3.075, "c": 13.931}, "sites": [["Ta", "4f", "1/3", "2/3", 0.5904], ["Al", "2c", "1/3", "2/3", 0.25], ["C", "2a", 0, 0, 0]], "relaxed_in": "r²SCAN", "starting_structure": "a calculated one from the Materials Project"}, "ground_state": {"method": "r²SCAN", "program": "our DFT code", "energy_above_hull_meV_per_atom": 5, "magnetic_order": "none"}, "run_times": {"this_property": ["VASP, r²SCAN ground state with its core levels, 2 runs: 12 s (1 atom, 23×23×23 k-mesh) and 38 s (8 atoms, 1,024 k-points) on 16 vCPUs (AMD EPYC).", "VASP, r²SCAN ΔSCF core-level binding energy from a ground state and a core-hole run, 2 runs: 77 s (27 atoms, 4×4×4 k-mesh) and 5.6 min (72 atoms, 48 k-points) on 16 vCPUs (AMD EPYC).", "Together these used 2.1 vCPU-hours.", "Its runs, timed or not, include those on its reference."]}}